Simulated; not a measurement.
{"formula": "Y2Ir3AuSi4", "space_group": "P-4m2", "property": "Mössbauer parameters", "of": {"nucleus": "197Au"}, "method": {"name": "r²SCAN", "program": "dft", "known_error": "Those of linear gold(I) were 11 to 38% too small, and those of square-planar gold(III) up to 1.9 mm/s off, most of all where the measured one is near zero."}, "notes": ["Spin–orbit coupling is left out, which can move the gradients at and beside Ir and Au. In our tests it moved some heavy elements' by next to nothing, and Bi's in Bi₂Se₃ by over half."], "values": {"sites": {"Au": {"isomer_shift_mm_per_s": null, "quadrupole_splitting_mm_per_s": 0.93, "Vzz_1e21_V_per_m2": 8.73, "asymmetry": 0, "Vzz_axis": "along c"}}}, "structure": {"cell": {"a": 4.137, "c": 9.954}, "sites": [["Y", "2g", 0, 0.5, 0.2605], ["Ir", "1a", 0, 0, 0], ["Ir", "2g", 0, 0.5, 0.6244], ["Au", "1b", 0.5, 0.5, 0], ["Si", "1c", 0.5, 0.5, 0.5], ["Si", "1d", 0, 0, 0.5], ["Si", "2g", 0, 0.5, 0.8584]], "relaxed_in": "r²SCAN", "starting_structure": "a calculated one from the Alexandria database"}, "ground_state": {"method": "r²SCAN", "program": "dft", "energy_above_hull_meV_per_atom": 82, "magnetic_order": "none"}, "notes_on_the_results": {"notes": ["The parameters are for atoms at rest. Velocities are for the γ ray of 77.3 keV. The splitting has the sign of eQVzz, for the ground level's tabulated quadrupole moment Q of +547 mb (Stone, IAEA, INDC(NDS)-0833, 2021).", "At Au the isomer shift comes out as +2.37 mm/s.", "By Löwdin's projections in the DFT code, Au's d orbitals hold 9.51 electrons, and dxy + dx²−y² − (dxz + dyz)/2 − dz² is 0.00, with z along the axis of Vzz. These counts move charge from anions to cations, so they compare only between sites with like neighbours, and to about 0.03 electron. A positive imbalance makes Vzz more positive, but uneven p orbitals, which aren't counted, often outweigh it.", "The isomer shift is against a source in Pt, from the density at the nucleus by a straight line that is fitted to the measured shifts of 12 sites. It misses those by nearly a fifth of their range, so the shift isn't given as a value."]}, "run_times": {"this_property": ["r²SCAN single point with electric field gradients (10 atoms, 2,352 k-points): 74 s on 4 vCPUs (Intel Xeon).", "r²SCAN single point with electric field gradients on a coarser k-mesh as a check (10 atoms, 1,152 k-points): 1.8 min on 4 vCPUs (Intel Xeon).", "r²SCAN single point (10 atoms, 576 k-points): 68 s on 4 vCPUs (Intel Xeon).", "Together these used 17 vCPU-minutes."]}}